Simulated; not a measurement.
{"formula": "C19H17NO3", "space_group": "P-1", "property": "spin–orbit splittings at the band edges", "method": {"name": "r²SCAN with spin–orbit coupling", "program": "dft", "known_error": "In our tests on 11 semiconductors with no atom heavier than tellurium, r²SCAN's split-off energies were typically 5% under the measured ones (in Carrier and Wei, arXiv:cond-mat/0403409), while its gaps are usually too narrow, and its spin splittings have had only one test against measurement (Sakano et al., arXiv:1205.3005)."}, "notes": ["The bands, and so the gap, were made self-consistent with spin–orbit coupling, with no atom moved.", "The crystal has an inversion, which with time reversal keeps every level twofold, so no band's spins are split.", "Coordinates of k are in the reciprocal axes of the conventional cell.", "The remaining notes are on the crystal's structure and ground state.", "In a crystal of molecules, the gap in r²SCAN+rVV10 was typically 35 to 45% narrower than by G₀W₀ in our tests."], "values": {"r²SCAN_gap_without_the_coupling_eV": 2.2, "r²SCAN_gap_with_the_coupling_eV": 2.2, "valence_top_at": "zone-boundary point k = (0.5, −0.5, 0)", "conduction_bottom_at": "zone-boundary point k = (0, 0.5, −0.5)", "valence_spin_splitting_meV": 0, "valence_spin_splitting_coefficient_α_eV_Å": 0, "conduction_spin_splitting_meV": 0, "conduction_spin_splitting_coefficient_α_eV_Å": 0}, "structure": {"cell": {"a": 8.971, "b": 8.583, "c": 10.387, "alpha": 109.26, "beta": 92.33, "gamma": 102.87}, "sites": [["C", "2i", 0.0192, 0.2368, 0.0695], ["C", "2i", 0.0252, 0.6874, 0.2635], ["C", "2i", 0.0372, 0.2712, 0.8437], ["C", "2i", 0.0463, 0.7259, 0.0403], ["C", "2i", 0.0685, 0.3181, 0.6211], ["C", "2i", 0.1081, 0.1726, 0.3886], ["C", "2i", 0.1571, 0.1942, 0.0644], ["C", "2i", 0.1684, 0.6467, 0.2605], ["C", "2i", 0.1796, 0.2237, 0.8413], ["C", "2i", 0.1885, 0.6855, 0.0378], ["C", "2i", 0.2339, 0.6008, 0.3654], ["C", "2i", 0.2366, 0.186, 0.9484], ["C", "2i", 0.25, 0.1153, 0.4193], ["C", "2i", 0.2519, 0.6472, 0.1449], ["C", "2i", 0.3728, 0.5597, 0.3572], ["C", "2i", 0.397, 0.6064, 0.1422], ["C", "2i", 0.3937, 0.8482, 0.7305], ["C", "2i", 0.4568, 0.5637, 0.2453], ["C", "2i", 0.4924, 0.0804, 0.3505], ["H", "2i", 0.0405, 0.0753, 0.2954], ["H", "2i", 0.0443, 0.7568, 0.8428], ["H", "2i", 0.0837, 0.899, 0.51], ["H", "2i", 0.1458, 0.2909, 0.3677], ["H", "2i", 0.1729, 0.598, 0.4531], ["H", "2i", 0.2081, 0.1662, 0.1477], ["H", "2i", 0.2427, 0.2175, 0.7536], ["H", "2i", 0.2497, 0.6804, 0.9488], ["H", "2i", 0.29, 0.8936, 0.7247], ["H", "2i", 0.3452, 0.1501, 0.9454], ["H", "2i", 0.3606, 0.7092, 0.6898], ["H", "2i", 0.4191, 0.5236, 0.4381], ["H", "2i", 0.4406, 0.8905, 0.8387], ["H", "2i", 0.4319, 0.4664, 0.7569], ["H", "2i", 0.4591, 0.6095, 0.0553], ["H", "2i", 0.4579, 0.9413, 0.3117], ["H", "2i", 0.4642, 0.8761, 0.541], ["O", "2i", 0.1897, 0.4275, 0.6377], ["O", "2i", 0.2645, 0.0508, 0.5056], ["O", "2i", 0.3547, 0.1412, 0.3374], ["N", "2i", 0.0143, 0.1929, 0.4989]], "relaxed_in": "r²SCAN+rVV10", "starting_structure": "a measured one from the Crystallography Open Database"}, "ground_state": {"method": "r²SCAN+rVV10", "program": "dft", "energy_above_hull_meV_per_atom": 164, "magnetic_order": "none"}, "notes_on_the_results": {"notes": ["Without the coupling, neither edge is a threefold level that lies clear of the other bands, so no split-off energy is given.", "The remaining notes are on the crystal's structure and ground state.", "Its volume ends 5% smaller and its cell's b ends 7% shorter than in the measured structure from which it began. The calculation leaves out thermal and zero-point expansion."]}, "run_times": {"this_property": ["r²SCAN single point, 2 runs (80 atoms): 22 s (18 k-points) and 63 s (72 k-points) on 16 vCPUs (Intel Xeon).", "r²SCAN single point with band energies, 2 runs (80 atoms, 18 k-points): 14 s (bands at 45 k-points) and 58 s (bands at 70 k-points) on 16 vCPUs.", "r²SCAN+SOC single point with band energies (80 atoms, 18 k-points, with a search for the band edges over many further k-points): 35 s on 16 vCPUs (Intel Xeon).", "Together these used 51 vCPU-minutes."]}}